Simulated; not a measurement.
{"subject": "Segregation of Cu in place of Si to the coincidence interface of B20 CoSi(001) with O-terminated α-quartz SiO2(0001)", "series": ["Guests in place of Si at the coincidence interface of B20 CoSi(001) with O-terminated α-quartz SiO2(0001), in which the guest changes", "Cu in place of Si at the interfaces of CoSi (B20), in which the other material or the faces that meet changes"], "method": "Plane-wave PAW r²SCAN, at a cutoff of 540 eV, with no spin–orbit coupling, zero-point energy or entropy. The periodic cell has 281 sites and one guest for every 1.54 nm² of the interface, 8.8 Å from its images. Its size is fixed, and its second interface, whose atoms are held, is 11.4 Å away across the CoSi. The learned potential PET-MAD proposed forms at the interface from 100 starts. r²SCAN relaxed 7 of those forms, mostly the likeliest to be lowest. The perfect crystal, in a cell of 128 sites, was searched likewise. Throughout, the perfect crystal included, the guest replaces one Si atom. It may prefer another sort of site, which isn't compared here. A guest beside a vacancy wasn't tried, and a large one may lie lower there. Nor was it tried on the sites of the SiO2 or inside that, where it may lie lower. Relaxations ran to 0.015 eV/Å, looser than the program's default, on 3 k-points with a Gaussian smearing of 0.25 eV. Each energy is a single point on 18 k-points, at a smearing of 0.15 eV, with a search for lower electronic states, extrapolated to no smearing. In those the program solves a few k-points and interpolates to the rest, which isn't its default, and the search's trials take a coarser mesh. The other cells' meshes are about as dense. The other methods are such single points on r²SCAN's lowest structures, scaled to their own volume of CoSi: PBEsol (510 eV, lengths × 1.0007) and RPBE (510 eV, lengths × 1.0174). Neighbours are an element's atoms up to 1.25 times as far as its nearest. A segregation energy is a form's energy less that of the guest's lowest form in the perfect crystal, so a negative one means that the interface binds it. Whether the guest would dissolve or precipitate isn't tested.", "known_errors": "In our tests on 6 cases at interfaces, twice the area moved the lowest segregation energy by 0.04 eV on average (8% of the mean size, and at most 0.11 eV), and the change in the work of separation by 0.07 eV on average (8% of the mean size, and at most 0.18 eV). Harder searches on other potentials found a form over 0.05 eV lower, in the bulk or at the interface, in none of 20 random cases, and on the faces in 4 of 20. None of those tests had a compound wire or SiO2. ", "lab_check": "Too few measurements could be compared to pass or fail our segregation energies at interfaces. Against the only one, a loosely measured enthalpy at Al's interface with Al₂O₃, r²SCAN bound the guest too weakly, by 57% of the measured size.", "clean_interface": {"method": "r²SCAN", "surface_cells_of_wire_and_partner": [8, 7], "angle_between_their_shortest_lattice_vectors_deg": 0.0, "wire_strain_percent": 0, "partner_principal_strains_percent": [2.9, 1.8], "wire_thickness_A": 11.4, "partner_thickness_A": 11.0, "wire_atoms_in_a_full_layer": 32, "wire_atoms_added_at_the_interface": 2, "wires_outer_layers": [{"atoms": 34, "spacing_from_the_partners_first_layer_A": 1.99}], "pairs_across_the_interface": {"Co-O": {"shortest_A": 1.89, "within_2.3_A": {"pairs_per_nm2": 2.6, "mean_A": 2.13}}, "Co-Si": {"shortest_A": 3.05}, "Si-O": {"shortest_A": 1.63, "within_2.12_A": {"pairs_per_nm2": 9.1, "mean_A": 1.69}}, "Si-Si": {"shortest_A": 2.9}}, "work_of_separation_J_m2": 4.88, "parted_face": "The faces keep the interface's own arrangement or number of atoms, so they aren't both perfect.", "work_of_adhesion_against_a_perfect_face_J_m2": 4.32, "work_of_parting_one_layer_within_the_wire_J_m2": 3.19, "bonds_that_the_partners_bare_face_formed_A": {"O-O": [1.45, 1.45, 1.46, 1.61]}, "partner": "Every layer of it has distorted, by 0.24 to 0.76 Å.", "doubts": ["Some of these results are doubtful; see the notes after them."], "found_by": "learned potentials' searches over translations and the number of the wire's formula units, with the lowest forms relaxed in r²SCAN. The orientation and termination were chosen, and the interface was kept sharp.", "antisites": "The clean interface already has Si on a site of the crystal's Co (0.2 Å from the plane) and Co on a site of the crystal's Si (1.7 Å from the plane). Sites here are named by their atoms in the clean cell. So a guest or vacancy in such an atom's place is really on the other sublattice, and its binding includes that antisite's removal, while the other element in its place restores the crystal's order.", "notes_on_the_results": {"doubts": ["It has an electronic state 2.21 eV a cell below the one in which it was relaxed."]}}, "doubts": ["Some of these results are doubtful; see the notes after them."], "in_the_perfect_crystal": [{"form": "in place of Si", "r²SCAN": {"site_without_the_guest": {"neighbours": "7 Co at a mean 2.35 Å and 6 Si at a mean 2.71 Å", "Voronoi_volume_A3": 10.6}, "guest_to_neighbours_A": {"Co": [2.4, 2.42, 2.42, 2.42, 2.49, 2.49, 2.49], "Si": [2.62, 2.62, 2.62, 2.63, 2.63, 2.63]}, "guest_Voronoi_volume_A3": 11.1, "largest_move_of_the_host_A": 0.11, "guest_Bader_charge_e": 0.01, "guest_Hirshfeld_moment_muB": 0.02}, "PBEsol": {"guest_Hirshfeld_moment_muB": 0.0}, "RPBE": {"guest_Hirshfeld_moment_muB": 0.0}}], "at_the_interface": [{"form": "in place of Si, 1.7 Å from the plane", "such_places_per_nm2": 0.65, "r²SCAN": {"site_without_the_guest": {"neighbours": "5 Co at a mean 2.38 Å and 5 Si at a mean 2.67 Å", "Voronoi_volume_A3": 14.5}, "guest_to_neighbours_A": {"Si": [2.36, 2.46, 2.57, 2.62, 2.76], "Co": [2.41, 2.52, 2.52, 2.6, 2.66], "O": [3.21, 3.32, 3.9]}, "guest_Voronoi_volume_A3": 14.4, "largest_move_of_the_host_A": 0.48, "guest_Bader_charge_e": 0.02, "guest_Hirshfeld_moment_muB": 0.02, "segregation_energy_eV": -0.96}, "PBEsol": {"guest_Hirshfeld_moment_muB": 0.0}, "RPBE": {"guest_Hirshfeld_moment_muB": 0.0}}, {"form": "in place of Si, 1.5 Å from the plane (the roomiest site)", "such_places_per_nm2": 0.65, "r²SCAN": {"site_without_the_guest": {"neighbours": "4 Co at a mean 2.31 Å and 3 Si at a mean 2.68 Å", "Voronoi_volume_A3": 15.7}, "guest_off_that_site_A": 0.4, "guest_to_neighbours_A": {"Si": [2.29, 2.47, 2.8], "Co": [2.39, 2.41, 2.53, 2.56, 2.64], "O": [2.87, 3.52]}, "guest_Voronoi_volume_A3": 15.9, "largest_move_of_the_host_A": 0.67, "guest_Bader_charge_e": -0.08, "guest_Hirshfeld_moment_muB": 0.02, "segregation_energy_eV": -0.88}}, {"form": "in place of Si, 1.2 Å from the plane", "such_places_per_nm2": 0.65, "r²SCAN": {"site_without_the_guest": {"neighbours": "5 Co at a mean 2.32 Å, 1 O at a mean 2.46 Å and 3 Si at a mean 2.62 Å", "Voronoi_volume_A3": 13.6}, "guest_to_neighbours_A": {"O": [2.19], "Si": [2.42, 2.54, 2.78], "Co": [2.45, 2.46, 2.48, 2.51, 2.59]}, "guest_Voronoi_volume_A3": 14.3, "largest_move_of_the_host_A": 0.41, "guest_Bader_charge_e": 0.17, "guest_Hirshfeld_moment_muB": 0.04, "segregation_energy_eV": -0.81}}, {"form": "in place of Si, 1.3 Å from the plane", "such_places_per_nm2": 0.65, "r²SCAN": {"site_without_the_guest": {"neighbours": "5 Co at a mean 2.31 Å, 3 Si at a mean 2.58 Å and 2 O at a mean 3.05 Å", "Voronoi_volume_A3": 14.1}, "guest_to_neighbours_A": {"Co": [2.36, 2.4, 2.42, 2.5, 2.55], "Si": [2.47, 2.55, 2.55], "O": [2.54, 3.15]}, "guest_Voronoi_volume_A3": 14.5, "largest_move_of_the_host_A": 0.33, "guest_Bader_charge_e": 0.0, "guest_Hirshfeld_moment_muB": 0.02, "segregation_energy_eV": -0.58}}, {"form": "in place of Si, 3.2 Å from the plane", "such_places_per_nm2": 0.65, "r²SCAN": {"site_without_the_guest": {"neighbours": "7 Co at a mean 2.38 Å and 5 Si at a mean 2.72 Å", "Voronoi_volume_A3": 11.2}, "guest_to_neighbours_A": {"Si": [2.34, 2.52, 2.59, 2.8, 2.81], "Co": [2.39, 2.43, 2.44, 2.45, 2.52, 2.6, 2.62]}, "guest_Voronoi_volume_A3": 11.6, "largest_move_of_the_host_A": 0.24, "guest_Bader_charge_e": -0.02, "guest_Hirshfeld_moment_muB": 0.02, "segregation_energy_eV": -0.48}}, {"form": "in place of Si, 1.0 Å from the plane", "such_places_per_nm2": 0.65, "r²SCAN": {"site_without_the_guest": {"neighbours": "1 O at a mean 1.87 Å, 5 Co at a mean 2.37 Å and 5 Si at a mean 2.75 Å", "Voronoi_volume_A3": 11.6}, "guest_to_neighbours_A": {"O": [2.1], "Co": [2.43, 2.45, 2.46, 2.47, 2.61], "Si": [2.54, 2.54, 2.63, 2.71, 3.13]}, "guest_Voronoi_volume_A3": 13.3, "largest_move_of_the_host_A": 0.32, "guest_Bader_charge_e": 0.19, "guest_Hirshfeld_moment_muB": 0.0, "segregation_energy_eV": -0.36}}, {"form": "in place of Si, 3.2 Å from the plane (the tightest site)", "such_places_per_nm2": 0.65, "r²SCAN": {"site_without_the_guest": {"neighbours": "8 Co at a mean 2.32 Å and 3 Si at a mean 2.66 Å", "Voronoi_volume_A3": 9.9}, "guest_to_neighbours_A": {"Co": [2.33, 2.37, 2.37, 2.44, 2.45, 2.49, 2.54, 2.58], "Si": [2.48, 2.52, 2.61]}, "guest_Voronoi_volume_A3": 10.9, "largest_move_of_the_host_A": 0.33, "guest_Bader_charge_e": -0.13, "guest_Hirshfeld_moment_muB": 0.06, "segregation_energy_eV": 0.3}}], "lowest_form": {"segregation_energy_eV": {"r²SCAN": -0.96, "PBEsol": -0.78, "RPBE": -0.77}, "agreement": "The methods agree on the sign. In r²SCAN, PBEsol and RPBE the interface binds the guest. They span 0.19 eV, or 20% of the largest."}, "cohesion": {"method": "The cell is parted between its two materials by 13 Å of vacuum, with a dipole correction, and relaxed. The change in the work of separation is the guest's energy on the faces less that in its lowest form at the interface (Rice and Wang's measure), so a positive one strengthens it and a negative one embrittles it. This is ideal brittle parting, with no plasticity, and it matters only as far as the guest gathers there. r²SCAN relaxed 5 of the potential's forms on the faces. The two materials stay joined at the cell's second interface.", "lab_check": "This sort missed its lab check, of the sign of a guest's effect on adhesion. With the guest in the lowest form that counted on either face, r²SCAN (in some cases r²SCAN+rVV10) had the right sign in 12 of 13 cases where it lowers a measured adhesion, and in 6 of 11 where it raises one (3 of 11 before we found values on oxides' faces unsound, and stopped counting them). With the guest kept on the wire's face those were 9 of 13 and 9 of 11. Most of the measurements are loose, and a bare face can be far more reactive than a real one.", "doubts": ["The bare oxygen-rich face is far more reactive than a real one, and the lowest way of pairing its oxygens wasn't searched for.", "Some of these results are doubtful; see the notes after them."], "with_the_guest_on_the_face_of_the_wire": {"form": "in the outermost plane of the face of CoSi, with one Si site left empty 2.1 Å away", "r²SCAN": {"site_without_the_guest": {"neighbours": "3 Co at a mean 2.35 Å and 2 Si at a mean 2.67 Å"}, "guest_off_that_site_A": 2.06, "guest_to_neighbours_A": {"Si": [2.32, 2.32, 2.36], "Co": [2.49, 2.55, 2.77]}, "largest_move_of_the_host_A": 0.39, "guest_Bader_charge_e": -0.05, "guest_Hirshfeld_moment_muB": 0.01, "change_in_work_function_eV": -0.23, "segregation_energy_eV": -1.41}, "PBEsol": {"guest_Hirshfeld_moment_muB": 0.01}, "RPBE": {"guest_Hirshfeld_moment_muB": 0.01}, "change_in_work_of_separation_eV_per_guest": {"r²SCAN": -0.45, "PBEsol": -0.67, "RPBE": -0.6}, "at_this_coverage": {"r²SCAN": {"J_m2": -0.05, "percent_of_the_clean_work": -1.0}}, "agreement": "The methods agree on the sign. In r²SCAN, PBEsol and RPBE it lowers the work of this parting, which may not be the easiest. They span 0.22 eV, or 33% of the largest."}, "with_the_guest_on_the_face_of_the_other_material": "No value is given. That parting may be the easier one.", "notes_on_the_results": {"doubts": ["In r²SCAN, PBEsol and RPBE, on the faces, the cell without the guest is magnetic, and the guest can change its moments.", "The clean CoSi parts more easily within itself, so this isn't where the joint would break, and its own atoms may also gain by staying on the other face.", "So its faces are metastable, and the value of a guest that disturbs them is unsure by up to about 1.7 eV."]}}, "structure": {"about": "The lowest form at the interface, relaxed in r²SCAN, in Å, from the guest outwards. The interface is normal to z.", "cell": [[8.764, 0.0, 0.0], [-4.382, 17.529, 0.0], [0.449, 0.479, 22.386]], "atoms": "Cu 0.00 0.00 0.00; Si -1.25 1.78 0.91; Co 0.76 -2.25 -0.39; Si -1.32 -2.00 0.58; Co -1.48 1.32 -1.55; Co 0.67 2.41 -0.26; Si 2.11 1.18 0.86; Co -2.57 -0.01 0.44; Si 2.03 -0.76 -1.47; Co -0.23 -0.90 -2.49; Si 0.61 1.36 -2.32; Si -2.36 -0.85 -1.58; O -1.07 1.61 2.56; O 1.98 0.94 2.50; Co 2.84 1.39 -1.56; Si 2.85 -2.12 0.46; Co -1.50 -3.08 -1.50; O -1.39 -3.06 1.97; Co 3.92 0.03 -0.01; Si 0.66 -3.05 -2.45; Co -3.39 2.29 -0.03; Co 1.96 0.07 -3.69; Co -1.30 4.02 0.30; Co -3.68 -2.20 -0.19; Co -0.24 3.56 -2.44; Si -0.10 -4.37 -0.21; Si -3.80 -1.14 1.89; Si 2.00 3.52 -1.75; Co -2.44 0.07 -3.69; Si 2.78 -0.01 3.54; Si -3.72 1.34 -2.18; O 3.50 -1.18 2.68; Co 2.94 -3.10 -1.62; Si -2.38 3.57 -1.61; Co 3.16 3.31 0.21; Si -0.16 0.00 -4.58; Si -1.53 2.21 -3.73; O -2.91 -1.45 3.25; Si -1.54 -2.21 -3.78; O -0.51 -1.89 4.22; Si -1.77 -2.56 3.50; Si 0.87 4.63 0.09; Co 2.06 -4.23 0.57; Si -1.68 2.56 3.71; Co 4.14 -0.89 -2.45; O 1.84 -0.78 4.58; Co -2.42 -4.45 0.67; Co 0.72 -2.12 -4.66; Co 0.73 2.23 -4.65; Si 2.84 -2.19 -3.79; Si 2.88 2.22 -3.76; O 1.71 -4.41 2.44; O -2.71 3.62 3.03; Si -3.70 3.61 1.74; Si 0.64 -1.54 5.29; O -0.54 3.45 4.37; O -2.41 1.65 4.82; Si 2.07 -5.19 -1.63; Co -0.21 -5.28 -2.50; O 3.87 0.89 4.32; Si -2.35 -5.21 -1.62; Si 4.20 -4.36 -0.10; Co -3.64 4.87 -0.11; Co 1.99 -4.35 -3.79; Co -1.49 5.78 -1.49; Co 1.98 4.48 -3.74; Co -1.48 1.32 -5.86; Co -2.40 -4.34 -3.76; Si 4.22 0.00 -4.57; Co -4.56 3.52 -2.38; O -2.35 -3.76 4.41; Si 0.66 5.78 -2.34; Co -2.40 4.47 -3.70; Co -3.65 2.23 -4.61; O 0.99 1.95 5.91; Co -3.68 -2.11 -4.66; Si -0.16 4.40 -4.56; Si 5.07 -3.03 -2.40; O 1.97 4.06 4.52; Si -0.15 -4.41 -4.63; Si 0.73 3.45 5.35; Si 2.01 -0.83 -6.05; O 0.10 -0.53 6.43; Si -2.36 -0.82 -5.99; Co 2.88 5.67 -1.33; Co 0.77 -6.46 -0.33; Si -1.36 -6.43 0.37; Si 2.95 4.83 3.51; Co 2.92 1.29 -5.88; Si -3.77 1.08 5.46; O 1.15 -2.92 5.97; Si 2.69 -5.19 3.39; O 2.28 5.90 2.49; Co -1.45 -3.06 -5.92; Co -0.22 -0.84 -6.78; O -5.17 3.69 2.52; Co 0.71 6.82 -0.30; Si -2.13 6.53 0.63; Si 0.64 1.34 -6.81; O -3.42 -0.33 6.15; Si 2.57 6.50 0.95; O 3.85 -4.31 4.10; O -1.56 6.55 2.20; Si 2.89 -6.45 0.64; Si 0.48 0.92 7.06; Co 4.21 -5.27 -2.49; Si 2.02 3.58 -5.93; Si -3.72 5.78 -2.24; Co 2.93 -3.05 -5.94; Si -2.35 3.58 -5.94; Si 0.64 -3.02 -6.83; O 3.60 -6.22 2.35; Co -0.24 3.53 -6.77; Si 4.24 -4.39 -4.63; Si -1.52 6.59 -3.75; Co -1.45 -7.44 -1.60; Si -1.52 -6.58 -3.81; Si -4.53 4.40 -4.51; Si 0.70 -7.43 -2.37; Si -3.73 1.39 -6.77; O 1.99 -6.16 4.48; O -0.88 1.45 7.75; O 0.38 4.39 6.60; Co 0.74 -6.54 -4.72; Co 4.15 -0.88 -6.91; Co 2.96 -7.38 -1.62; Si 2.87 -6.56 -3.82; O -4.31 2.13 6.57; Co 0.73 6.66 -4.65; Si 0.71 -3.98 7.11; O 4.62 -2.88 6.16; Si 5.28 -6.02 1.88; Si 2.04 -5.20 -6.04; O -0.58 -6.86 4.56; O -2.23 6.39 4.77; Co 5.10 -6.53 -0.28; Si -2.34 -5.19 -6.02; Co -0.22 7.91 -2.47; Si 5.02 -4.10 5.19; Co -1.44 5.73 -5.90; O 1.68 0.75 8.14; Si -3.70 -2.99 -6.86; Si 2.15 7.96 -1.52; Si -2.36 7.91 -1.60; O -3.27 4.55 6.27; Si -1.89 7.39 3.55; Co -2.49 0.04 -8.04; Co -4.30 7.25 0.06; O 0.45 -5.44 6.48; Co 2.09 0.12 -8.21; O -0.68 -3.47 7.77; O -4.72 5.63 4.36; Si 0.77 -6.61 5.42; O 3.48 -1.17 7.79; Si -1.51 -2.11 -8.22; Co -0.21 -5.25 -6.86; Si -1.51 2.15 -8.25; Co 1.79 -8.49 0.28; Si -1.73 -7.64 3.78; Si 4.86 -1.57 7.06; O -1.10 -8.33 2.42; O -2.76 -1.86 8.15; Si -3.60 5.92 5.49; Co -4.60 3.54 -6.72; Co -3.65 6.66 -4.63; Si 2.88 2.29 -8.14; Si 0.66 5.79 -6.80; Si 2.87 -2.19 -8.26; Si -3.90 3.51 7.33; Co 0.73 -1.96 -8.85; Co 0.72 2.38 -8.78; O 0.51 6.96 5.92; Si 0.36 5.91 7.13; O -0.65 8.33 4.02; Si 2.75 -0.22 8.86; Si 5.07 -7.42 -2.43; Co 2.00 4.44 -7.99; O 1.87 -4.09 8.22; Si -1.61 2.20 8.98; Si -1.57 -2.69 8.85; Co 1.97 -4.32 -8.13; Co -4.56 7.88 -2.49; O -2.77 3.18 8.45; O 5.92 -6.60 3.26; O -3.26 8.25 3.27; Co -2.31 -4.25 -8.13; Co -2.35 4.45 -8.01; Co 5.12 -6.52 -4.69; Co 4.19 -5.23 -6.85; Si -5.92 6.59 -3.73; Si 4.08 -8.72 -0.04; Si -3.69 5.77 -6.77; Si -4.04 8.54 1.85; Co -1.45 -7.45 -5.96; O 5.23 -5.45 6.04; Co 1.98 -8.70 -3.77; O -0.65 -1.63 9.65; Co -3.69 2.37 -8.85; Si -0.15 -8.75 -4.62; Si 0.44 8.40 5.22; Si 0.65 0.47 -9.89; Co 2.96 -7.45 -5.94; Co -5.81 5.71 -5.87; O -1.04 6.11 7.91; O 1.92 8.74 4.63; Co -3.64 -2.17 -9.20; Si 0.65 -7.39 -6.89; Si -0.16 4.51 -9.07; O 1.17 -7.98 6.16; O 1.96 -1.17 9.91; Si 2.04 7.96 -6.02; O -0.48 3.02 9.76; Si -2.33 7.95 -6.01; O 1.66 6.09 8.06; Si -4.59 0.28 -9.17; Si -0.14 -4.14 -9.38; O -2.33 1.10 9.94; O -5.22 4.16 7.97; O 3.85 0.68 9.65; O -4.13 7.08 6.48; Co -0.19 7.93 -6.88; O 3.46 -6.19 7.88; Si -1.54 -6.57 -8.22; Si 2.71 5.20 8.90; Si -1.50 6.57 -8.30; Si 2.84 -5.16 8.97; Si 0.54 -1.30 10.66; Si 4.26 -8.75 -4.61; Co 6.42 -8.65 0.65; Si 4.16 -4.30 -8.99; O -2.18 -3.75 9.89; Si 4.81 -6.60 7.09; O 0.25 -2.90 -10.56; O 1.88 4.27 9.92; O 0.91 1.91 -10.78; Si 2.88 -6.56 -8.33; O -0.23 -0.35 -11.00; Si -4.48 4.50 -9.06; Co 0.70 -6.42 -9.02; O 4.47 -7.97 6.30; Co 0.72 6.68 -8.96; Si 5.08 -7.36 -6.88; Si 0.67 3.61 10.73; O -4.20 -0.80 -10.52; Si -3.72 0.89 10.71; O 4.05 -4.39 9.69; Co -4.58 7.94 -6.83; Co 6.40 -8.73 -3.73; O -0.49 4.17 -10.67; O -4.48 1.54 -10.55; O -0.71 -8.45 7.94; Si -1.61 7.16 9.01; Co -3.68 6.69 -8.80; O -0.63 -6.53 9.74; Si -3.77 8.47 7.23; Si -1.61 -7.58 8.95; O 1.93 -5.98 10.03; O -0.20 -5.35 -10.63; Si -5.90 6.51 -8.14; O -2.60 8.23 8.31; O 4.43 -3.64 -10.54; Co 2.04 -8.70 -8.06; Co 5.09 -6.36 -9.02; O 6.06 -6.76 8.10; Co -2.33 -8.73 -8.19; O -2.47 6.40 10.15; O -0.31 7.91 9.56; Si 0.52 -6.16 10.79; O -5.04 6.27 9.55; O -4.67 4.61 -10.71; O 0.87 6.57 -10.81; Si 5.32 -4.33 10.72; O 0.26 -7.78 -10.42; Si -3.98 6.39 10.76; Si 4.26 -8.58 -9.12; O 5.19 -6.16 -10.91; Si 0.78 8.27 10.71; Si -4.81 8.47 -9.52; O -4.61 7.28 -10.75; O 3.89 -8.69 -10.72; O 6.43 -8.53 10.00"}, "notes_on_the_results": {"doubts": ["r²SCAN gives CoSi moments here that are probably that functional's error, and which have moved its values at such interfaces by up to about 30%. So the other methods are the better guide.", "In r²SCAN, PBEsol and RPBE, at the interface, the cell without the guest is magnetic, which may be an artefact."]}, "run_times": ["relaxations with the learned potential PET-MAD, which propose the guest's sites, 3 runs (128 to 281 atoms): 74 to 2,423 s each on 16 vCPUs (AMD EPYC, Intel Xeon).", "r²SCAN relaxation, 2 runs (128 atoms): 108 to 305 s each on 8 vCPUs (AMD EPYC, Intel Xeon).", "r²SCAN single point, with a search for lower electronic states, in the DFT code, 4 runs (128 to 281 atoms): 33 to 675 s each on one H200.", "r²SCAN single point, with a search for lower electronic states, in the DFT code (128 atoms): 2,579 s on 16 vCPUs (Intel Xeon).", "PBEsol stresses of the perfect crystal, for its lattice, in the DFT code (8 atoms): 11 s on 16 vCPUs (AMD EPYC).", "PBEsol single point, with a search for lower electronic states, in the DFT code (128 atoms): 388 s on 16 vCPUs (Intel Xeon).", "PBEsol single point, with a search for lower electronic states, in the DFT code, 2 runs (128 to 281 atoms): 22 to 103 s each on one H200.", "RPBE stresses of the perfect crystal, for its lattice, in the DFT code (8 atoms): 11 s on 16 vCPUs (AMD EPYC).", "RPBE single point, with a search for lower electronic states, in the DFT code (128 atoms): 372 s on 16 vCPUs (AMD EPYC).", "RPBE single point, with a search for lower electronic states, in the DFT code, 4 runs (128 to 281 atoms): 27 to 121 s each on one H100.", "r²SCAN relaxation, 3 runs (281 atoms): 24 to 123 s each on one H200.", "r²SCAN relaxation, 8 runs (281 atoms): 430 to 2,091 s each on 16 vCPUs (AMD EPYC, AMD EPYC 9755, Intel Xeon, Intel Xeon Platinum 8488C).", "r²SCAN relaxation, in which at least one calculation stopped for want of memory: 3,009 s on 16 vCPUs (AMD EPYC).", "r²SCAN single point, with a search for lower electronic states, in the DFT code, 17 runs (281 atoms): 79 to 754 s each on one H100.", "r²SCAN relaxation, 15 runs (281 atoms): 49 to 201 s each on one H100.", "PBEsol single point, with a search for lower electronic states, in the DFT code, 4 runs (281 atoms): 60 to 97 s each on one H100.", "RPBE single point, with a search for lower electronic states, in the DFT code, 2 runs (281 atoms): 36 to 115 s each on one H200."]}